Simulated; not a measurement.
{"formula": "Ca2MgAs2", "space_group": "Cmc2_1", "property": "point defect", "of": {"defect": "As vacancy", "site": ["As", "4a", 0, 0.1767, 0.7513]}, "method": {"name": "DD-RSH-CAM supercell at one k-point, with the atoms held where r²SCAN+rVV10 left them after a search in PBEsol, and corrected for its size", "program": "VASP 6.6.1, with our DFT code for the band gap and the permittivities, and pydefect 0.10.1 for the correction", "known_error": "Seven anion vacancies' levels were 0.2 eV from measured ones on average."}, "notes": ["Charges from +3 to −3 were calculated, in a supercell of 50 atoms whose images lie 11.0 Å apart. There, at one mean-value k-point, away from Γ, VASP relaxed 17 defect structures with PBEsol, and then, with r²SCAN+rVV10, the best at each charge that the defect held. A relaxation stops, often at its first step in the second functional, once it is predicted to gain under 4 meV more in the first or 8 meV in the second, and that gain is counted. One that runs out of steps may have up to 50 meV left. The size correction (after Kumagai and Oba) uses a static permittivity of 14.3 to 15.1 by axis. Of two sites it is on the one that is lowest at a charge of +3, by 0.00 eV in PBEsol. Its other charges were started only there, and on another site its levels may differ.", "The remaining notes are on the crystal's structure and ground state.", "The gap in r²SCAN+rVV10 is typically 20 to 30% too narrow, by our tests."], "values": {"host_band_gap_eV": 2.09, "stable_charges": [2, 1, 0], "transition_levels": [{"charges": "+2/+1", "above_valence_band_eV": 0.45, "below_conduction_band_eV": 1.64}, {"charges": "+1/0", "above_valence_band_eV": 1.89, "below_conduction_band_eV": 0.2}]}, "structure": {"cell": {"a": 4.284, "b": 16.198, "c": 7.205}, "sites": [["Ca", "4a", 0, 0.0345, 0], ["Ca", "4a", 0, 0.2013, 0.3364], ["Mg", "4a", 0, 0.4022, 0.157], ["As", "4a", 0, 0.1767, 0.7513], ["As", "4a", 0, 0.4383, 0.7918]], "relaxed_in": "r²SCAN+rVV10", "starting_structure": "a calculated one, made by putting other elements into a structure from the Materials Project or the Crystallography Open Database and relaxing it with the learned potential PET-OMat"}, "ground_state": {"method": "r²SCAN+rVV10", "program": "our DFT code", "energy_above_hull_meV_per_atom": 0, "magnetic_order": "none"}, "notes_on_the_results": {"notes": ["VASP then ran DD-RSH-CAM on six of the defect's structures and on the perfect cell, with the atoms held. Those are the states that were stable in r²SCAN or might become so, and the hybrid hasn't tested any other charge. The valence-band top is the perfect cell's highest level, moved by r²SCAN's step from its k-point to the true top, and the gap of 2.1 eV is DD-RSH-CAM's by our DFT code. DD-RSH-CAM's share of exact exchange falls from 100% at short range to 13% at long range, which is the inverse of the crystal's electronic permittivity, and is half way between at 0.4 Å.", "As the Fermi level rises through the gap, the defect's charge goes from +2 to +1, then 0. (+2/+1) lies 0.45 eV above the valence-band top and 1.64 eV below the conduction-band bottom. (+1/0) lies 1.89 eV above the valence-band top and 0.20 eV below the conduction-band bottom. No negative state was found to be stable in the gap (though the crossing (0/−1) lies only 0.01 eV inside the conduction band).", "Counting from the valence-band top, the study from r²SCAN+rVV10's energies, in HSE06's gap of 1.9 eV, has (+2/+1) at 0.30 eV; (+1/0) at 1.67 eV; (0/−1) at 1.89 eV. That puts (+2/+1) 1.59 eV, (+1/0) 0.22 eV and (0/−1) 0.01 eV below HSE06's conduction-band bottom.", "At a charge of +2, with one unpaired electron, its 2 nearest Mg (at first 2.58 Å away) move by under 0.05 Å on average, and its 4 nearest Ca (at first 2.92 to 3.02 Å away) move by 0.1 to 0.6 Å outwards. At a charge of +1, its 2 nearest Mg (at first 2.58 Å away) move about 0.2 Å inwards, and its 4 nearest Ca (at first 2.92 to 3.02 Å away) move by 0.1 to 0.5 Å outwards. At a charge of 0, with one unpaired electron and 47% of the atoms' spin on three Ca and one Mg, its 2 nearest Mg (at first 2.58 Å away) move about 0.25 Å inwards, and its 4 nearest Ca (at first 2.92 to 3.02 Å away) move by up to 0.3 Å outwards and 0.1 Å inwards."]}, "run_times": {"this_property": ["Our DFT code, r²SCAN DFPT permittivity and Born charges with their ground state (10 atoms, 60 k-points, further k-points of its own for the field's response): 27 s on 16 vCPUs (AMD EPYC).", "Our DFT code, RPA@r²SCAN dielectric matrix at one q-point with its ground state (10 atoms, 4 k-points, 1,043 empty bands, 150 eV screening cutoff): 26 s on 16 vCPUs (AMD EPYC).", "Our DFT code, DD-RSH-CAM single point (10 atoms, 48 k-points): 48 s on 16 vCPUs (AMD EPYC).", "Our DFT code, DD-RSH-CAM's screened stand-in single point with band energies (10 atoms, 48 k-points, bands at 2 k-points): 56 s on 16 vCPUs (AMD EPYC).", "Our DFT code, r²SCAN single point, 2 runs (10 atoms): 10 s (48 k-points) and 23 s (162 k-points) on 4 vCPUs (AMD EPYC).", "Our DFT code, r²SCAN single point with band energies, 4 runs (10 atoms, 48 k-points): from 9 s (bands at 7 k-points) to 32 s (bands at 67 k-points) on 4 vCPUs (AMD EPYC), summing to 66 s.", "Our DFT code, HSE06 single point with band energies (10 atoms, 48 k-points, bands at 2 k-points): 75 s on 16 vCPUs (AMD EPYC).", "Our DFT code, r²SCAN single point with band energies (10 atoms, 80 k-points, bands at 4 k-points): 14 s on 4 vCPUs (AMD EPYC).", "Our DFT code, r²SCAN DFPT Γ-point phonons, permittivity and Born charges with their ground state (10 atoms, 60 k-points, further k-points of its own for the field's response): 41 s on 16 vCPUs (AMD EPYC).", "pydefect, finite-size charge corrections, 26 runs: 2 to 4 s each on 4 vCPUs, summing to 62 s.", "Its runs, timed or not, include those on the perfect crystal, and the semilocal search for the defect's structures."]}}